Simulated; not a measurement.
{"formula": "MgCr2O6", "space_group": "Amm2", "property": "phonon spectrum", "method": {"name": "harmonic phonons by finite displacements in r²SCAN+U", "program": "The DFT code for the forces and phonopy 4.13 for the interpolation, with our own scripts for the force constants and sums", "known_error": "In our tests of r²SCAN on magnetic insulators, mostly with a U, the highest optical frequency at Γ, without any longitudinal shift, was typically 1% from the measured one and at worst 35% (17 crystals), and the entropy, which lacks the spins' part, up to 22% too low (4)."}, "notes": ["The force constants are from frozen waves at 6 distinct wavevectors, on a superlattice that is at least 10 Å across.", "The LO–TO splitting is from Born charges and ε∞ found by perturbation theory with PBEsol+U, on the crystal as relaxed in PBEsol+U, with a U of 2.8 eV on Cr, so the longitudinal modes and the highest frequency are less sure than the rest.", "The optical frequencies at Γ are without the shift of the longitudinal modes.", "The sums over the modes are given whether or not the crystal survives to each temperature, and leave out anharmonicity, thermal expansion and the spins' part.", "An instability between the calculated wavevectors could be missed, as could a weak one to a uniform strain.", "The Debye temperature is that of a Debye spectrum with the same mean frequency, and can lie far from the usual one, which rests on the sound waves.", "The dispersion's lines are in the reciprocal axes of the conventional cell, and run from Γ up to the wave that doubles the primitive cell. A point with * is interpolated, which is least sure for the lowest branches, and can make a real mode imaginary. At ζ = 0 the longitudinal modes have their shift for that direction.", "Wavevectors q are in the reciprocal axes of the conventional cell.", "The remaining notes are on the crystal's structure and ground state.", "In our tests on oxides, the gap in r²SCAN with a U missed measured ones by 0.5 eV on average, and was about as often too wide as too narrow.", "r²SCAN+U can choose the wrong magnetic order, or give one to a crystal that really has none."], "caution": "The crystal's structure or ground state is in some doubt; see the notes after the results.", "values": {"has_imaginary_modes": false, "highest_frequency_cm-1": 1110, "optical_frequencies_at_gamma_cm-1": [60, 135, 207, 213, 238, 256, 282, 308, 346, 356, 367, 411, 449, 469, 498, 518, 550, 643, 699, 709, 722, 762, 1000, 1088], "highest_longitudinal_frequency_at_gamma_cm-1": 1110, "frequencies_at_zone_boundary_cm-1": {"q = (0, 0, 1)": [34, 35, 90, 118, 127, 209, 209, 232, 270, 287, 297, 342, 351, 358, 413, 460, 468, 496, 516, 550, 642, 702, 708, 732, 766, 1057, 1110], "q = (1/2, 0, 0)": [41, 65, 68, 86, 224, 224, 225, 243, 272, 294, 303, 314, 348, 380, 401, 431, 457, 544, 604, 614, 635, 699, 703, 749, 771, 997, 1084], "q = (0, 1/2, 1/2)": [42, 60, 100, 142, 154, 157, 218, 244, 262, 309, 311, 344, 348, 388, 403, 457, 462, 525, 535, 541, 643, 681, 720, 747, 764, 1022, 1093], "q = (1/2, 0, 1)": [51, 79, 116, 120, 217, 234, 252, 255, 275, 281, 288, 293, 312, 398, 402, 433, 450, 544, 604, 613, 636, 708, 708, 724, 739, 1022, 1091], "q = (1/2, 1/2, 1/2)": [60, 63, 80, 146, 178, 227, 229, 251, 280, 293, 297, 323, 362, 369, 421, 424, 469, 554, 609, 639, 676, 678, 699, 712, 715, 1007, 1086]}, "dispersion_cm-1": {"(ζ, 0, 0)": {"ζ = 0": [0, 0, 0, 60, 136, 207, 213, 238, 256, 282, 308, 346, 356, 367, 411, 449, 486, 498, 518, 643, 699, 707, 722, 730, 761, 1000, 1088], "ζ = 1/4*": [17, 41, 66, 94, 176, 214, 217, 241, 261, 289, 299, 326, 351, 391, 406, 424, 478, 528, 545, 630, 679, 701, 713, 741, 766, 999, 1086], "ζ = 1/2": [41, 65, 68, 86, 224, 224, 225, 243, 272, 294, 303, 314, 348, 380, 401, 431, 457, 544, 604, 614, 635, 699, 703, 749, 771, 997, 1084]}, "(0, ζ, 0)": {"ζ = 0": [0, 0, 0, 60, 135, 207, 213, 239, 256, 282, 313, 346, 358, 367, 449, 455, 469, 498, 518, 550, 643, 709, 722, 761, 763, 1000, 1088], "ζ = 1/2*": [58, 75, 91, 142, 145, 159, 217, 250, 266, 309, 311, 343, 348, 376, 414, 454, 462, 525, 535, 541, 643, 681, 718, 748, 771, 1016, 1093], "ζ = 1": [34, 35, 90, 118, 127, 209, 209, 232, 270, 287, 297, 342, 351, 358, 413, 460, 468, 496, 516, 550, 642, 702, 708, 732, 766, 1057, 1110]}, "(0, 0, ζ)": {"ζ = 0": [0, 0, 0, 60, 135, 207, 213, 238, 262, 282, 308, 346, 356, 399, 411, 451, 469, 498, 518, 550, 643, 699, 709, 726, 762, 1050, 1110], "ζ = 1/2*": [22, 26, 67, 92, 114, 208, 211, 234, 265, 285, 303, 352, 353, 371, 412, 459, 469, 497, 517, 550, 642, 701, 708, 729, 764, 1054, 1109], "ζ = 1": [34, 35, 90, 118, 127, 209, 209, 232, 270, 287, 297, 342, 351, 358, 413, 460, 468, 496, 516, 550, 642, 702, 708, 732, 766, 1057, 1110]}}, "density_of_states": {"bin_width_cm-1": 100, "percent_of_modes": [11, 8, 19, 14, 11, 8, 11, 11, 0, 0, 7, 0]}, "mean_frequency_cm-1": 435, "mean_frequency_by_element_cm-1": {"Mg": 322, "Cr": 407, "O": 463}, "debye_temperature_of_the_mean_frequency_K": 834, "widest_gap_cm-1": 226, "branch_groups": [{"branches": 17, "range_cm-1": [0, 486], "kinetic_energy_percent": {"O": 58, "Cr": 25, "Mg": 17}}, {"branches": 8, "range_cm-1": [496, 771], "kinetic_energy_percent": {"O": 84, "Cr": 15}}, {"branches": 1, "range_cm-1": [997, 1057], "kinetic_energy_percent": {"O": 75, "Cr": 25}}, {"branches": 1, "range_cm-1": [1084, 1110], "kinetic_energy_percent": {"O": 74, "Cr": 26}}], "zero_point_energy_meV_per_atom": 80.9, "vibrational_free_energy_meV_per_atom": {"50 K": 81, "100 K": 79, "200 K": 70, "298 K": 55, "600 K": -24, "1000 K": -181}, "vibrational_entropy_J_per_K_mol_atoms": {"50 K": 1.7, "100 K": 4.8, "200 K": 11.6, "298 K": 17.7, "600 K": 31.7, "1000 K": 43.6}, "isochoric_heat_capacity_J_per_K_mol_atoms": {"50 K": 2.8, "100 K": 6.6, "200 K": 13.2, "298 K": 17.3, "600 K": 22.3, "1000 K": 23.9}, "isochoric_specific_heat_at_298_K_J_per_g_K": 0.693, "mean_on_site_force_constant_N_per_m": {"Mg": 168, "Cr": 756, "O": 276}, "rms_displacement_along_one_axis_at_298_K_Å": {"Mg": 0.122, "Cr": 0.121, "O": 0.15}, "rms_displacement_along_one_axis_at_0_K_Å": {"Mg": 0.054, "Cr": 0.042, "O": 0.066}, "rms_displacement_by_axis_at_298_K_Å": {"Mg": {"a": 0.096, "b": 0.096, "c": 0.162}, "Cr": {"a": 0.084, "b": 0.106, "c": 0.159}, "O": {"a": 0.125, "b": 0.137, "c": 0.183}}}, "structure": {"cell": {"a": 5.06, "b": 5.399, "c": 9.589}, "sites": [["Mg", "2a", 0, 0, 0], ["Cr", "2a", 0, 0, 0.3749], ["Cr", "2b", 0.5, 0, 0.5066], ["O", "2a", 0, 0, 0.2071], ["O", "2b", 0.5, 0, 0.668], ["O", "8f", 0.2429, 0.2186, 0.4438]], "relaxed_in": "r²SCAN+U (U = 1 eV on Cr)", "starting_structure": "a calculated one from the Alexandria database"}, "ground_state": {"method": "r²SCAN+U", "program": "dft", "energy_above_hull_meV_per_atom": 84, "magnetic_order": "ferromagnetic", "kind_of_order_is_decided_in_this_method": false}, "notes_on_the_results": {"notes": ["The zone's boundary is listed only where a wave doubles the cell. The softest mode there has 48% of its kinetic energy on O and 46% on Cr, and moves the atoms mostly along a. O moves furthest.", "The forces are those of its calculated ferromagnetic order at 0 K.", "The remaining notes are on the crystal's structure and ground state.", "The magnetic order is undecided, since the lowest states are too close to rank with confidence.", "The gap depends on the order: in r²SCAN+U and on the same k-points, another state, with opposed spins and no net moment, has a gap that is 0.15 eV wider."]}, "run_times": {"this_property": ["r²SCAN+U single point (9 atoms, 6×6×6 k-mesh, spin-polarised): 31 s on 4 vCPUs (AMD EPYC).", "r²SCAN+U single point, 70 runs (spin-polarised): from 13 s (9 atoms, 6×6×6 k-mesh) to 40 s (18 atoms, 108 k-points) on 16 vCPUs (AMD EPYC), summing to 31 min.", "PBEsol+U single point, 5 runs (9 atoms, spin-polarised): from 6 s (72 k-points) to 19 s (300 k-points) on 4 vCPUs (AMD EPYC), summing to 47 s.", "PBEsol+U search for the lowest filling of the orbitals, 2 runs (9 atoms, 3×3×3 k-mesh, spin-polarised, light settings): 5 to 10 s each on 4 vCPUs (AMD EPYC).", "PBEsol+U relaxation (9 atoms, 72 k-points, spin-polarised, 6 steps): 15 s on 4 vCPUs (AMD EPYC).", "PBEsol+U single point with band energies, 3 runs (9 atoms, 300 k-points, spin-polarised): from 20 s (bands at 6 k-points) to 32 s (bands at 102 k-points) on 4 vCPUs (AMD EPYC), summing to 74 s.", "PBEsol+U DFPT permittivity and Born charges with their ground state (9 atoms, 120 k-points, further k-points of its own for the field's response, spin-polarised): 20 s on 16 vCPUs (AMD EPYC).", "phonopy, phonon spectrum and thermal properties from given force constants (9 atoms): 3 s on 4 vCPUs (AMD EPYC).", "phonopy, phonon density of states from given force constants (9 atoms): 3 s on 4 vCPUs (AMD EPYC).", "phonopy, phonon dispersion from given force constants (9 atoms): 2 s on 4 vCPUs (AMD EPYC).", "Together these used 8.6 vCPU-hours."]}}